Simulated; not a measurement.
{"formula": "Mn2CuZn12", "space_group": "Pmmm", "property": "orbital make-up of the electronic states", "method": {"name": "r²SCAN, with Löwdin's projections of the states", "program": "our DFT code", "known_error": "In our tests on 61 crystals, our DFT code and VASP agreed within 0.05 eV on a centre and 1 point on a share nine times in ten, but another choice of orbitals often changes a share by 10 to 60% of itself, and typically moves a centre by 0.1 eV, or by 0.3 for an early metal's d and 0.7 for a metal's p."}, "notes": ["Our DFT code projects the states on free atoms' orbitals, made orthogonal by Löwdin's method, and our own script averages over energy, so counts and shares are approximate.", "A shell's centre is the mean energy of the middle 80% of its filled states, over all its element's atoms, and its marks are the means around their 10% and 90% points. Its count includes its share of the bonds, so a formally empty shell has one too.", "In our tests against measurement (in arXiv:1505.05245 and arXiv:2007.11150), r²SCAN put the d states of Zn and Cd 1.6 to 3.2 eV too high.", "Energies are from the Fermi level, and states are counted down to −12 eV, or −17 for Zn 3d. A shell may have gaps between its marks, so its centre is a mean and needn't be a level. Weight in a distant band can pull a mark far out, and the centre too.", "Densities of states are of both spins, and are converged to about 5%, except beside narrow peaks and in dips. Those at the Fermi level are averaged over about 0.1 eV, so beside a steep edge they take in its tail.", "The remaining notes are on the crystal's structure and ground state.", "r²SCAN can give a metal moments that are too large, or that the real one lacks, and can choose the wrong order."], "caution": "Some of these results are doubtful; see the notes after them.", "structure": {"cell": {"a": 2.729, "b": 4.197, "c": 19.307}, "sites": [["Mn", "2q", 0, 0, 0.251], ["Cu", "1a", 0, 0, 0], ["Zn", "2r", 0, 0.5, 0.068], ["Zn", "2r", 0, 0.5, 0.4348], ["Zn", "2s", 0.5, 0, 0.1152], ["Zn", "2s", 0.5, 0, 0.3885], ["Zn", "2t", 0.5, 0.5, 0.1885], ["Zn", "2t", 0.5, 0.5, 0.3141]], "relaxed_in": "r²SCAN", "starting_structure": "a calculated one from the Alexandria database"}, "values": {"filled_shells": {"Mn 3d": {"electrons_per_atom": 5.7, "centre_eV": -3.16, "lower_mark_eV": -4.6, "upper_mark_eV": -1.3}, "Cu 3d": {"electrons_per_atom": 9.8, "centre_eV": -3.3, "lower_mark_eV": -4.3, "upper_mark_eV": -2.5}, "Zn 3d": {"electrons_per_atom": 10.0, "centre_eV": -7.76, "lower_mark_eV": -8.4, "upper_mark_eV": -7.2}}, "states_at_the_fermi_level_per_eV_per_atom": 0.3, "mean_states_per_eV_per_atom_in_ranges_from_the_fermi_level": {"−1.5 to 0 eV": 0.33, "−0.3 to 0 eV": 0.31, "0 to 0.3 eV": 0.31, "0 to 1.5 eV": 0.34}, "shares_at_the_fermi_level_percent": {"Mn 3d": 24, "Zn 3d": 2, "Cu 3d": 2, "the rest": 72}, "states_at_the_fermi_level_per_eV_per_atom_of_its_element": {"Mn 3d": 0.56, "Cu 3d": 0.07, "Zn 3d": 0.007}}, "ground_state": {"method": "r²SCAN", "program": "our DFT code", "energy_above_hull_meV_per_atom": 80, "magnetic_order": "antiferromagnetic", "kind_of_order_is_decided_in_this_method": false}, "notes_on_the_results": {"notes": ["Within 1.5 eV of the Fermi level the density of states, per eV and atom and averaged over about 0.1 eV, is highest (0.41) at +1.35 eV. Within 1.5 eV of the Fermi level it is lowest (0.29) at +0.05 eV.", "The rest of the states lies in shells that aren't named, such as most elements' outer s, or in no orbital, as between the atoms. At the Fermi level it is so large that the named shells are a poor description. Most metals' empty p shells aren't projected on, so their neighbours' counts and shares take in part of that weight.", "The remaining notes are on the crystal's structure and ground state.", "The magnetic order is undecided, since the lowest states are too close to rank with confidence."]}, "run_times": {"this_property": ["Our DFT code, r²SCAN single point with density of states (30 atoms, 195 k-points, 768-point k-mesh for the density of states, spin-polarised): 11 min on 16 vCPUs (Intel Xeon)."]}}